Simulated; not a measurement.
{"formula": "Pb2WO5", "space_group": "C2/m", "property": "phonon spectrum", "method": {"name": "harmonic phonons by finite displacements in r²SCAN", "program": "The DFT code for the forces and phonopy 4.13 for the interpolation, with our own scripts for the force constants and sums", "known_error": "In our tests of r²SCAN on insulators without moments, the highest optical frequency at Γ, without any longitudinal shift, was typically 1.3% from the measured one (91 crystals) and the entropy at 298 K 1.2% (62), with nine in ten within about 6 and 4%, but one soft polar mode was 30% too low."}, "notes": ["The force constants are from frozen waves at 6 distinct wavevectors, on a superlattice that is at least 11 Å across.", "The LO–TO splitting is from Born charges and ε∞ found by perturbation theory with r²SCAN.", "The sums over the modes are given whether or not the crystal survives to each temperature, and leave out anharmonicity and thermal expansion.", "An instability between the calculated wavevectors could be missed, as could a weak one to a uniform strain.", "The Debye temperature is that of a Debye spectrum with the same mean frequency, and can lie far from the usual one, which rests on the sound waves.", "The dispersion's lines are in the reciprocal axes of the conventional cell, and run from Γ up to the wave that doubles the primitive cell. A point with * is interpolated, which is least sure for the lowest branches, and can make a real mode imaginary. At ζ = 0 the longitudinal modes have their shift for that direction.", "Wavevectors q are in the reciprocal axes of the conventional cell.", "The vibrations are calculated without spin–orbit coupling, which can shift them with such heavy atoms.", "The remaining notes are on the crystal's structure and ground state.", "In a wide-gap oxide of Ti, V, Nb, Ta, Mo or W, the gap in r²SCAN is typically 0 to 15% below the measured edge of absorption, by our tests.", "With spin–orbit coupling a gap in r²SCAN is usually too narrow, so it needn't be nearer the real one than the gap without."], "values": {"has_imaginary_modes": false, "highest_frequency_cm-1": 947, "optical_frequencies_at_gamma_cm-1": [33, 38, 46, 47, 55, 64, 67, 67, 71, 74, 77, 86, 89, 89, 100, 105, 111, 131, 135, 135, 147, 262, 281, 291, 297, 298, 303, 312, 316, 316, 318, 324, 345, 346, 388, 411, 473, 783, 803, 811, 811, 813, 816, 945, 946], "frequencies_at_zone_boundary_cm-1": {"q = (0, 0, 1/2)": [17, 28, 32, 43, 45, 50, 52, 59, 63, 65, 68, 78, 78, 84, 86, 88, 88, 98, 101, 115, 134, 143, 150, 161, 262, 280, 297, 301, 302, 302, 312, 313, 314, 316, 331, 334, 349, 399, 458, 460, 789, 806, 813, 815, 816, 871, 946, 946], "q = (1, 0, 0)": [21, 22, 33, 35, 48, 50, 51, 62, 66, 68, 69, 70, 70, 81, 84, 92, 98, 105, 109, 114, 128, 135, 143, 153, 264, 284, 292, 295, 301, 305, 308, 309, 324, 325, 331, 343, 345, 379, 448, 471, 783, 787, 812, 816, 846, 889, 941, 941], "q = (1/2, 1/2, 0)": [21, 30, 42, 45, 50, 57, 58, 59, 64, 65, 73, 74, 80, 83, 92, 92, 100, 113, 116, 123, 131, 132, 141, 146, 266, 271, 293, 301, 306, 308, 309, 313, 325, 332, 345, 348, 386, 408, 426, 432, 781, 783, 812, 812, 848, 866, 940, 942], "q = (1, 0, 1/2)": [24, 29, 30, 47, 48, 57, 60, 63, 64, 67, 71, 77, 82, 82, 91, 91, 100, 103, 107, 108, 133, 143, 163, 168, 260, 281, 288, 297, 303, 305, 308, 314, 319, 323, 327, 337, 346, 414, 416, 459, 789, 804, 811, 817, 852, 878, 941, 943], "q = (1/2, 1/2, 1/2)": [33, 45, 47, 49, 55, 56, 58, 62, 63, 67, 70, 72, 80, 84, 94, 95, 109, 119, 124, 129, 133, 144, 159, 159, 274, 282, 291, 293, 295, 297, 311, 315, 321, 331, 333, 350, 398, 405, 411, 414, 792, 800, 811, 816, 851, 859, 940, 942]}, "dispersion_cm-1": {"(ζ, 0, 0)": {"ζ = 0": [0, 0, 0, 33, 38, 46, 47, 55, 67, 67, 69, 73, 74, 81, 86, 89, 100, 105, 111, 113, 131, 135, 135, 147, 262, 281, 291, 297, 303, 304, 316, 317, 318, 322, 324, 345, 346, 389, 448, 473, 783, 803, 811, 811, 816, 886, 946, 946], "ζ = 1/2*": [15, 16, 31, 35, 38, 44, 47, 64, 65, 67, 70, 72, 76, 76, 83, 93, 102, 108, 109, 109, 131, 132, 139, 149, 263, 285, 291, 295, 301, 306, 310, 312, 324, 325, 325, 344, 345, 385, 448, 472, 783, 791, 812, 816, 831, 888, 943, 944], "ζ = 1": [21, 22, 33, 35, 48, 50, 51, 62, 66, 68, 69, 70, 70, 81, 84, 92, 98, 105, 109, 114, 128, 135, 143, 153, 264, 284, 292, 295, 301, 305, 308, 309, 324, 325, 331, 343, 345, 379, 448, 471, 783, 787, 812, 816, 846, 889, 941, 941]}, "(0, ζ, 0)": {"ζ = 0": [0, 0, 0, 33, 38, 46, 55, 64, 67, 67, 71, 74, 77, 77, 86, 89, 89, 102, 105, 111, 131, 135, 140, 147, 276, 281, 291, 297, 298, 308, 312, 317, 318, 324, 345, 346, 388, 389, 411, 473, 783, 803, 811, 813, 816, 861, 945, 946], "ζ = 1/2*": [19, 30, 42, 48, 50, 54, 59, 60, 63, 68, 68, 74, 78, 80, 88, 96, 107, 113, 115, 121, 130, 136, 141, 146, 261, 280, 290, 300, 303, 306, 310, 318, 323, 334, 345, 348, 385, 411, 422, 435, 781, 783, 811, 814, 846, 866, 940, 942], "ζ = 1": [21, 22, 33, 35, 48, 50, 51, 62, 66, 68, 69, 70, 70, 81, 84, 92, 98, 105, 109, 114, 128, 135, 143, 153, 264, 284, 292, 295, 301, 305, 308, 309, 324, 325, 331, 343, 345, 379, 448, 471, 783, 787, 812, 816, 846, 889, 941, 941]}, "(0, 0, ζ)": {"ζ = 0": [0, 0, 0, 33, 38, 46, 47, 55, 64, 67, 67, 72, 74, 84, 86, 89, 100, 105, 106, 111, 131, 135, 140, 147, 262, 281, 293, 297, 301, 303, 314, 316, 317, 318, 324, 345, 346, 403, 457, 473, 783, 811, 811, 813, 816, 871, 946, 946], "ζ = 1/4*": [12, 15, 33, 34, 44, 45, 50, 58, 60, 62, 66, 77, 81, 82, 89, 90, 98, 100, 101, 108, 135, 139, 143, 155, 262, 281, 296, 297, 299, 306, 308, 313, 317, 321, 327, 339, 347, 402, 457, 466, 786, 808, 812, 815, 816, 871, 946, 947], "ζ = 1/2": [17, 28, 32, 43, 45, 50, 52, 59, 63, 65, 68, 78, 78, 84, 86, 88, 88, 98, 101, 115, 134, 143, 150, 161, 262, 280, 297, 301, 302, 302, 312, 313, 314, 316, 331, 334, 349, 399, 458, 460, 789, 806, 813, 815, 816, 871, 946, 946]}}, "density_of_states": {"bin_width_cm-1": 50, "percent_of_modes": [10, 25, 13, 2, 0, 8, 17, 2, 4, 1, 0, 0, 0, 0, 0, 3, 7, 3, 4]}, "mean_frequency_cm-1": 294, "mean_frequency_by_element_cm-1": {"Pb": 81, "W": 187, "O": 401}, "debye_temperature_of_the_mean_frequency_K": 565, "widest_gap_cm-1": 307, "branch_groups": [{"branches": 24, "range_cm-1": [0, 168], "kinetic_energy_percent": {"Pb": 49, "O": 32, "W": 19}}, {"branches": 16, "range_cm-1": [257, 473], "kinetic_energy_percent": {"O": 94}}, {"branches": 6, "range_cm-1": [780, 892], "kinetic_energy_percent": {"O": 88, "W": 12}}, {"branches": 2, "range_cm-1": [940, 947], "kinetic_energy_percent": {"O": 100}}], "zero_point_energy_meV_per_atom": 54.8, "vibrational_free_energy_meV_per_atom": {"50 K": 54, "100 K": 49, "200 K": 30, "298 K": 2, "600 K": -122, "1000 K": -341}, "vibrational_entropy_J_per_K_mol_atoms": {"50 K": 5.8, "100 K": 12.9, "200 K": 23.5, "298 K": 31.0, "600 K": 46.4, "1000 K": 58.5}, "isochoric_heat_capacity_J_per_K_mol_atoms": {"50 K": 8.0, "100 K": 12.6, "200 K": 17.7, "298 K": 20.2, "600 K": 23.3, "1000 K": 24.3}, "isochoric_specific_heat_at_298_K_J_per_g_K": 0.238, "mean_on_site_force_constant_N_per_m": {"Pb": 113, "W": 1039, "O": 225}, "rms_displacement_along_one_axis_at_298_K_Å": {"Pb": 0.12, "W": 0.11, "O": 0.159}, "rms_displacement_along_one_axis_at_0_K_Å": {"Pb": 0.037, "W": 0.035, "O": 0.071}, "rms_displacement_by_axis_at_298_K_Å": {"Pb": {"a": 0.115, "b": 0.128, "c": 0.115}, "W": {"a": 0.098, "b": 0.117, "c": 0.11}, "O": {"a": 0.144, "b": 0.169, "c": 0.162}}}, "structure": {"cell": {"a": 14.28, "b": 5.835, "c": 7.381, "beta": 113.32}, "sites": [["Pb", "4i", 0.0111, 0, 0.253], ["Pb", "4i", 0.3649, 0, 0.8864], ["W", "4i", 0.3315, 0, 0.3396], ["O", "4g", 0, 0.2471, 0], ["O", "4i", 0.2008, 0, 0.304], ["O", "4i", 0.411, 0, 0.599], ["O", "8j", 0.1446, 0.2568, 0.7801]], "relaxed_in": "r²SCAN", "starting_structure": "a calculated one from the Materials Project"}, "measured": ["The measured highest zone-centre phonon that isn't an LO mode is 923 cm⁻¹, by Raman and infrared spectroscopy, on a powder (Jantz et al., Zeitschrift für anorganische und allgemeine Chemie, 2017).", "A measured frequency includes anharmonicity, which a harmonic one leaves out, and a mode that the measurement doesn't see can lie higher."], "ground_state": {"method": "r²SCAN", "program": "dft", "energy_above_hull_meV_per_atom": 5, "magnetic_order": "none"}, "notes_on_the_results": {"notes": ["The optical frequencies at Γ are without the shift of the longitudinal modes, which takes none above the highest.", "The zone's boundary is listed only where a wave doubles the cell. The softest mode there has 81% of its kinetic energy on Pb, and moves the atoms mostly along b."]}, "run_times": {"this_property": ["r²SCAN single point, 31 runs (16 atoms, 64 k-points): 23 to 31 s each on 4 vCPUs (AMD EPYC), summing to 14 min.", "r²SCAN single point, 94 runs (32 atoms, 32 k-points): 17 to 28 s each on 16 vCPUs (AMD EPYC), summing to 32 min.", "r²SCAN DFPT permittivity and Born charges with their ground state (16 atoms, 36 k-points, further k-points of its own for the field's response): 2.0 min on 4 vCPUs (Intel Xeon Platinum 8259CL).", "phonopy, phonon spectrum and thermal properties from given force constants (16 atoms): 5 s on 4 vCPUs (AMD EPYC).", "phonopy, phonon density of states from given force constants (16 atoms): 3 s on 4 vCPUs (AMD EPYC).", "phonopy, phonon dispersion from given force constants (16 atoms): 1 s on 4 vCPUs (AMD EPYC).", "Together these used 9.6 vCPU-hours."]}}